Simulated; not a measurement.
{"series": "Ions by the loss of iPr-amd from Si(iPr-amd)X3, in the gas", "what_changes": "the ligand X", "about": "These values are gathered from the members' own records, and the series may have further members that aren't given here. A pair of members is compared in the methods that have both. The methods disagree on it if two put it in opposite orders, each by more than any stated margin, and it's otherwise too close to tell if one is within that margin. Signs are counted likewise. A percentage is null where the mean size is within the margin. Agreement between methods doesn't show that they're right.", "quantities": [{"quantity": "the threshold at 0 K of dissociative attachment, with the electron on what is lost, in eV", "methods_and_checks": ["A threshold is the least energy that an electron has to bring for the parts at rest, with no barrier or resonance calculated, and a negative one means that the step gives out energy. Single points in PySCF, in a triple-zeta basis with diffuse functions (quadruple zeta for CCSD(T)), on ωB97X-D3(BJ) structures, with a shared spin–orbit shift and, unless the value is vertical, zero-point energy. A member may never have been made. Each ion has the lowest form that any start reached. Other isomers weren't searched for, and may lie lower. Thresholds of attachment aren't checked against measurements."], "members": [{"member": "e⁻ + SiH3(iPr-amd) → SiH3 + iPr-amd⁻ (X = H)", "ωB97M-V": 2.03, "PBE0-D3(BJ)": 1.93, "r²SCAN-D4": 1.74, "B2GP-PLYP-D3(BJ)": 1.98}, {"member": "e⁻ + SiF3(iPr-amd) → SiF3 + iPr-amd⁻ (X = F)", "ωB97M-V": 2.97, "PBE0-D3(BJ)": 2.86, "r²SCAN-D4": 2.68, "B2GP-PLYP-D3(BJ)": 2.85}, {"member": "e⁻ + SiCl3(iPr-amd) → SiCl3 + iPr-amd⁻ (X = Cl)", "ωB97M-V": 2.47, "PBE0-D3(BJ)": 2.35, "r²SCAN-D4": 2.1, "B2GP-PLYP-D3(BJ)": 2.4}], "agreement": {"margin": 0.05, "all methods": {"on_each_member's_sign": {"agree": 3, "disagree": 0}, "on_each_pair's_order": {"agree": 3, "disagree": 0}}, "PBE0-D3(BJ) against ωB97M-V": {"on_each_member's_sign": {"agree": 3, "disagree": 0}, "on_each_pair's_order": {"agree": 3, "disagree": 0}, "mean_difference": -0.11, "mean_absolute_difference_as_percent_of_the_mean_size": 4.4, "mean_absolute_difference_in_changes_between_members_as_percent_of_their_mean_size": 2.1}, "r²SCAN-D4 against ωB97M-V": {"on_each_member's_sign": {"agree": 3, "disagree": 0}, "on_each_pair's_order": {"agree": 3, "disagree": 0}, "mean_difference": -0.317, "mean_absolute_difference_as_percent_of_the_mean_size": 12.7, "mean_absolute_difference_in_changes_between_members_as_percent_of_their_mean_size": 8.5}, "B2GP-PLYP-D3(BJ) against ωB97M-V": {"on_each_member's_sign": {"agree": 3, "disagree": 0}, "on_each_pair's_order": {"agree": 3, "disagree": 0}, "mean_difference": -0.08, "mean_absolute_difference_as_percent_of_the_mean_size": 3.2, "mean_absolute_difference_in_changes_between_members_as_percent_of_their_mean_size": 7.4}}}, {"quantity": "the threshold at 0 K of dissociative ionisation, in eV", "methods_and_checks": ["A threshold is the least energy that an electron has to bring for the parts at rest, with no barrier or resonance calculated, and a negative one means that the step gives out energy. Single points in PySCF, in a triple-zeta basis with diffuse functions (quadruple zeta for CCSD(T)), on ωB97X-D3(BJ) structures, with a shared spin–orbit shift and, unless the value is vertical, zero-point energy. A member may never have been made. Each ion has the lowest form that any start reached. Other isomers weren't searched for, and may lie lower. The check that follows covers only the members that are marked as within it. On 16 measured thresholds of dissociative ionisation (of halomethanes, three hydrides and three carbonyls), ωB97M-V is off by a mean of 0.25 eV (2.1%), which passes the limit of 3% that was set beforehand, as do its trends."], "members": [{"member": "e⁻ + SiH3(iPr-amd) → SiH3⁺ + iPr-amd + 2 e⁻ (X = H)", "ωB97M-V": 11.9, "PBE0-D3(BJ)": 11.94, "r²SCAN-D4": 11.87, "B2GP-PLYP-D3(BJ)": 11.99}, {"member": "e⁻ + SiF3(iPr-amd) → SiF3⁺ + iPr-amd + 2 e⁻ (X = F)", "ωB97M-V": 13.87, "PBE0-D3(BJ)": 13.87, "r²SCAN-D4": 13.72, "B2GP-PLYP-D3(BJ)": 13.95}, {"member": "e⁻ + SiCl3(iPr-amd) → SiCl3⁺ + iPr-amd + 2 e⁻ (X = Cl)", "ωB97M-V": 12.12, "PBE0-D3(BJ)": 12.09, "r²SCAN-D4": 11.87, "B2GP-PLYP-D3(BJ)": 12.23}], "agreement": {"margin": 0.05, "all methods": {"on_each_member's_sign": {"agree": 3, "disagree": 0}, "on_each_pair's_order": {"agree": 2, "disagree": 0, "too_close_to_tell": 1}}, "PBE0-D3(BJ) against ωB97M-V": {"on_each_member's_sign": {"agree": 3, "disagree": 0}, "on_each_pair's_order": {"agree": 3, "disagree": 0}, "mean_difference": 0.00333, "mean_absolute_difference_as_percent_of_the_mean_size": 0.2, "mean_absolute_difference_in_changes_between_members_as_percent_of_their_mean_size": 3.6}, "r²SCAN-D4 against ωB97M-V": {"on_each_member's_sign": {"agree": 3, "disagree": 0}, "on_each_pair's_order": {"agree": 2, "disagree": 0, "too_close_to_tell": 1}, "mean_difference": -0.143, "mean_absolute_difference_as_percent_of_the_mean_size": 1.1, "mean_absolute_difference_in_changes_between_members_as_percent_of_their_mean_size": 11.2}, "B2GP-PLYP-D3(BJ) against ωB97M-V": {"on_each_member's_sign": {"agree": 3, "disagree": 0}, "on_each_pair's_order": {"agree": 3, "disagree": 0}, "mean_difference": 0.0933, "mean_absolute_difference_as_percent_of_the_mean_size": 0.7, "mean_absolute_difference_in_changes_between_members_as_percent_of_their_mean_size": 1.5}}}, {"quantity": "the threshold at 0 K of dissociative attachment, with the electron on what remains, in eV", "methods_and_checks": ["A threshold is the least energy that an electron has to bring for the parts at rest, with no barrier or resonance calculated, and a negative one means that the step gives out energy. Single points in PySCF, in a triple-zeta basis with diffuse functions (quadruple zeta for CCSD(T)), on ωB97X-D3(BJ) structures, with a shared spin–orbit shift and, unless the value is vertical, zero-point energy. A member may never have been made. Each ion has the lowest form that any start reached. Other isomers weren't searched for, and may lie lower. Thresholds of attachment aren't checked against measurements."], "members": [{"member": "e⁻ + SiH3(iPr-amd) → SiH3⁻ + iPr-amd (X = H)", "ωB97M-V": 2.48, "PBE0-D3(BJ)": 2.4, "r²SCAN-D4": 2.26, "B2GP-PLYP-D3(BJ)": 2.73}, {"member": "e⁻ + SiF3(iPr-amd) → SiF3⁻ + iPr-amd (X = F)", "ωB97M-V": 2.32, "PBE0-D3(BJ)": 2.35, "r²SCAN-D4": 2.31, "B2GP-PLYP-D3(BJ)": 2.53}, {"member": "e⁻ + SiCl3(iPr-amd) → SiCl3⁻ + iPr-amd (X = Cl)", "ωB97M-V": 1.34, "PBE0-D3(BJ)": 1.34, "r²SCAN-D4": 1.2, "B2GP-PLYP-D3(BJ)": 1.55}], "agreement": {"margin": 0.05, "all methods": {"on_each_member's_sign": {"agree": 3, "disagree": 0}, "on_each_pair's_order": {"agree": 2, "disagree": 0, "too_close_to_tell": 1}}, "PBE0-D3(BJ) against ωB97M-V": {"on_each_member's_sign": {"agree": 3, "disagree": 0}, "on_each_pair's_order": {"agree": 2, "disagree": 0, "too_close_to_tell": 1}, "mean_difference": -0.0167, "mean_absolute_difference_as_percent_of_the_mean_size": 1.8, "mean_absolute_difference_in_changes_between_members_as_percent_of_their_mean_size": 9.6}, "r²SCAN-D4 against ωB97M-V": {"on_each_member's_sign": {"agree": 3, "disagree": 0}, "on_each_pair's_order": {"agree": 2, "disagree": 0, "too_close_to_tell": 1}, "mean_difference": -0.123, "mean_absolute_difference_as_percent_of_the_mean_size": 6.0, "mean_absolute_difference_in_changes_between_members_as_percent_of_their_mean_size": 18.4}, "B2GP-PLYP-D3(BJ) against ωB97M-V": {"on_each_member's_sign": {"agree": 3, "disagree": 0}, "on_each_pair's_order": {"agree": 3, "disagree": 0}, "mean_difference": 0.223, "mean_absolute_difference_as_percent_of_the_mean_size": 10.9, "mean_absolute_difference_in_changes_between_members_as_percent_of_their_mean_size": 3.5}}}]}